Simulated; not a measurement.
{"formula": "Mg2Au8Ge", "space_group": "Immm", "property": "Mössbauer parameters", "of": {"nucleus": "197Au"}, "method": {"name": "r²SCAN", "program": "dft", "known_error": "Those of linear gold(I) were 11 to 38% too small, and those of square-planar gold(III) up to 1.9 mm/s off, most of all where the measured one is near zero."}, "notes": ["Spin–orbit coupling is left out, which can move the gradients at and beside Au. In our tests it moved some heavy elements' by next to nothing, and Bi's in Bi₂Se₃ by over half.", "Where the asymmetry is near 1, the signs and Vzz's axis say little."], "caution": "Some of these results are doubtful; see the notes after them.", "values": {"sites": {"Au1": {"isomer_shift_mm_per_s": null, "quadrupole_splitting_mm_per_s": 0.71, "Vzz_1e21_V_per_m2": 6.06, "asymmetry": 0.82, "Vzz_axis": "along b (towards a neighbouring Au)"}, "Au2": {"isomer_shift_mm_per_s": null, "quadrupole_splitting_mm_per_s": -0.69, "Vzz_1e21_V_per_m2": -5.79, "asymmetry": 0.88, "Vzz_axis": "along c"}, "Au3": {"isomer_shift_mm_per_s": null, "quadrupole_splitting_mm_per_s": 1.25, "Vzz_1e21_V_per_m2": 10.4, "asymmetry": 0.92, "Vzz_axis": "at 79° to its shortest bond (to Ge)"}}}, "structure": {"cell": {"a": 4.61, "b": 6.207, "c": 13.74}, "sites": [["Mg", "4i", 0, 0, 0.1871], ["Au", "4g", 0, 0.2357, 0], ["Au", "4j", 0.5, 0, 0.3141], ["Au", "8l", 0, 0.2708, 0.3627], ["Ge", "2c", 0.5, 0.5, 0]], "relaxed_in": "r²SCAN", "starting_structure": "a calculated one from the Alexandria database"}, "ground_state": {"method": "r²SCAN", "program": "dft", "energy_above_hull_meV_per_atom": 67, "magnetic_order": "none"}, "notes_on_the_results": {"notes": ["The parameters are for atoms at rest. Velocities are for the γ ray of 77.3 keV. The splitting has the sign of eQVzz, for the ground level's tabulated quadrupole moment Q of +547 mb (Stone, IAEA, INDC(NDS)-0833, 2021). A site's number counts its element's sites in the structure's order.", "At Au1 the isomer shift comes out as +0.93 mm/s.", "At Au1, a coarser mesh of k-points changes the quadrupole splitting by 0.06 mm/s.", "At Au2 the isomer shift comes out as +0.70 mm/s.", "At Au3 the isomer shift comes out as +2.11 mm/s.", "By Löwdin's projections in the DFT code, Au1's d orbitals hold 9.76 electrons, and dxy + dx²−y² − (dxz + dyz)/2 − dz² is −0.02, with z along the axis of Vzz; Au2's d orbitals hold 9.79 electrons, and dxy + dx²−y² − (dxz + dyz)/2 − dz² is +0.02, with z along the axis of Vzz; Au3's d orbitals hold 9.74 electrons, and dxy + dx²−y² − (dxz + dyz)/2 − dz² is −0.06, with z along the axis of Vzz. These counts move charge from anions to cations, so they compare only between sites with like neighbours, and to about 0.03 electron. A positive imbalance makes Vzz more positive, but uneven p orbitals, which aren't counted, often outweigh it.", "The isomer shift is against a source in Pt, from the density at the nucleus by a straight line that is fitted to the measured shifts of 12 sites. It misses those by nearly a fifth of their range, so the shift isn't given as a value."]}, "run_times": {"this_property": ["r²SCAN single point with electric field gradients (11 atoms, 960 k-points): 57 s on 4 vCPUs (Intel Xeon).", "r²SCAN single point with electric field gradients on a coarser k-mesh as a check (11 atoms, 480 k-points): 27 s on 4 vCPUs (Intel Xeon).", "r²SCAN single point (11 atoms, 480 k-points): 62 s on 4 vCPUs (AMD EPYC).", "Together these used 9.7 vCPU-minutes."]}}